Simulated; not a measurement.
{"formula": "CuZn", "space_group": "Pm-3m", "property": "surface energy and work function", "of": {"face": "(1 1 1)", "termination": "half a plane of Zn, with Cu at 0.84 Å beneath it as cut"}, "method": {"name": "r²SCAN on a slab", "program": "dft", "known_error": "In our r²SCAN tests, work functions were 0.2 eV too low on average and up to 0.7 (37 faces of 16 crystals), and five elements' mean surface energies within 21% of measurement; compounds' are untested."}, "notes": ["The surface stress is rough: in our test on one face of a metal, it went from 0.8 to 1.9 N/m with the mesh and the thickness.", "The cut leaves half of one plane on each side, and a face that ends in a whole plane can have very different values.", "The cut breaks 40.7 Cu–Zn (2.53 Å), 20.3 Cu–Cu (2.92 Å) and 20.3 Zn–Zn (2.92 Å) bonds per nm², for the two new faces together.", "The slab is bare and stoichiometric. A learned potential (PET-OMat) chose its cut and starting positions, from which r²SCAN relaxed it. A reconstruction may have been missed, and no other thickness was tried."], "caution": "The crystal's structure or ground state is in some doubt; see the notes after the results.", "structure": {"cell": {"a": 2.919}, "sites": [["Cu", "1a", 0, 0, 0], ["Zn", "1b", 0.5, 0.5, 0.5]], "relaxed_in": "r²SCAN", "starting_structure": "a measured one from the Crystallography Open Database", "slab": {"atoms": 36, "thickness_A": 15.2, "surface_cell": {"a": 4.13, "b": 7.15, "gamma": 90.0}}}, "values": {"surface_energy_J_per_m2": 1.6, "work_function_eV": 4.46, "tensile_surface_stress_averaged_over_directions_N_per_m": 1.3, "outer_atoms_move_out_from_slab_middle_A": {"Zn": -0.27}}, "ground_state": {"method": "r²SCAN", "program": "dft", "energy_above_hull_meV_per_atom": 2, "magnetic_order": "none"}, "notes_on_the_results": {"notes": ["Another cut of this face gives 1.65 J/m², as the mean of its two sides.", "Another cut of this face gives 1.52 J/m².", "The remaining notes are on the crystal's structure and ground state.", "Learned potentials relaxed some other structures of this formula and put them higher, and DFT didn't calculate them, so one may still be lower."]}, "run_times": {"this_property": ["The learned potential PET-OMat, first guess at the structure, which DFT may not use (2 atoms): 7 s on 4 vCPUs (AMD EPYC).", "The learned potential PET-OMat, screening and relaxations of candidate slabs, 3 runs (at most 112 atoms): from 17 s (1 face) to 99 s (7 faces) on 16 vCPUs (AMD EPYC), summing to 2.5 min.", "r²SCAN relaxation in a fixed cell, 6 runs (cell with vacuum): from 9 s (10 atoms, 169 k-points, 4 steps) to 70 s (36 atoms, 54 k-points, 7 steps) on 16 vCPUs (AMD EPYC), summing to 3.2 min.", "r²SCAN single point, 5 runs (cell with vacuum): from 20 s (18 atoms, 196 k-points) to 74 s (36 atoms, 112 k-points) on 16 vCPUs (AMD EPYC), summing to 3.4 min.", "r²SCAN single point, 6 runs: from 11 s (2 atoms, 8,303 k-points) to 59 s (4 atoms, 4,368 k-points) on 4 vCPUs (AMD EPYC), summing to 2.7 min.", "Together these used 2.6 vCPU-hours.", "These runs were for 6 cuts of its faces together."]}}